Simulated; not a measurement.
{"formula": "CsMnNpCl6", "space_group": "Imma", "property": "relaxed structure and formation energy", "method": {"name": "r²SCAN+U (U = 1.7 eV on Mn and 1 eV on Np)", "program": "dft", "known_error": "On 18 oxides and halides of Np and Pu in our tests, each left out of the fit of its elements' energies, it missed measured formation enthalpies by 0.04 eV per atom on average, but, partly against estimated enthalpies, it put some halides 0.05 to 0.27 too low."}, "notes": ["A learned potential took the relaxation's first steps, and DFT finished it. No distortion of lower symmetry was looked for, except any that an order of spins or orbitals brings, so the crystal may be unstable against one.", "The values with spin–orbit coupling rest on a further run, with no atom moved and the spins started along c. All the others leave it out.", "The hull is built from a list of measured and predicted phases of these elements, in the same method. Most of those were relaxed by a learned potential and then loosely by DFT, which in a few left the potential's cell as it was.", "The energies of the metals with a U, and of O₂, F₂ and Cl₂, each have a shift that is fitted to measured formation enthalpies.", "In our tests on halides, partly against estimated enthalpies, the method favoured trivalent Np too much, by up to 0.25 eV per atom, which bears on the energy above the hull.", "A label such as Cl1 counts that element's sites, in the structure's order.", "The formation energy is relative to bcc Cs, Mn's fitted energy, Np's fitted energy and Cl₂'s fitted energy.", "Our list of phases has no other structure of this formula, so none was compared.", "The moments on neptunium are the spins alone, without the orbital moment, which opposes the spin and is usually as large or larger. The real moments on neptunium, and their order, may be quite different, or they may vanish.", "Neptunium has no stable isotope, so this crystal is radioactive.", "Its gap is called direct or indirect in the zone of the magnetic cell, which is twice as large as the crystal's primitive cell and folds its bands.", "The formation energy isn't corrected for spin–orbit coupling.", "In our tests on five chlorides and bromides, the gap in r²SCAN with a U was up to 1.5 eV too narrow.", "With spin–orbit coupling a gap in r²SCAN+U is usually too narrow, so it needn't be nearer the real one than the gap without.", "r²SCAN+U can choose the wrong magnetic order, or give one to a crystal that really has none."], "caution": "Some of these results are doubtful; see the notes after them.", "structure": {"cell": {"a": 9.446, "b": 10.004, "c": 13.713}, "sites": [["Cs", "4e", 0, 0.25, 0.5385], ["Mn", "4c", 0.25, 0.25, 0.25], ["Np", "4a", 0, 0, 0], ["Cl", "4e", 0, 0.25, 0.2885], ["Cl", "4e", 0, 0.25, 0.9106], ["Cl", "16j", 0.2253, 0.0668, 0.1175]], "relaxed_in": "r²SCAN+U (U = 1.7 eV on Mn and 1 eV on Np)", "before_relaxation": {"source": "a calculated one from the Alexandria database", "space_group": "Imma", "cell": {"a": 9.419, "b": 9.999, "c": 13.756}, "sites": [["Cs", "4e", 0, 0.25, 0.5461], ["Mn", "4c", 0.25, 0.25, 0.25], ["Np", "4a", 0, 0, 0], ["Cl", "4e", 0, 0.25, 0.2942], ["Cl", "4e", 0, 0.25, 0.9145], ["Cl", "16j", 0.2216, 0.0652, 0.1194]]}}, "values": {"formation_energy_eV_per_atom": -2.093, "energy_above_hull_meV_per_atom": 92, "band_gap_eV": 2.67, "gap_is_direct": true, "least_direct_gap_eV": 2.67, "density_g_per_cm3": 3.27, "volume_Å3_per_atom": 36.0, "magnetic_order": "antiferromagnetic", "kind_of_order_is_decided_in_this_method": true, "net_moment_μB_per_formula_unit": 0.0, "band_gap_with_spin_orbit_eV": 2.53, "dimensions_of_bonding": 3, "is_polar": false, "nearest_neighbours_Å": {"Mn–Cl": 2.42, "Np–Cl": 2.75, "Cs–Cl": 3.43}, "neighbours": {"Cs": "9 Cl (1 at 3.43, 4 at 3.83 and 4 at 4.24 Å) [2 more Cl at 4.77 Å]", "Mn": "6 Cl (2 at 2.42 and 4 at 2.59 Å) [MnCl₆ octahedron, angles 86 to 94°]", "Np": "6 Cl (4 at 2.75 and 2 at 2.79 Å) [NpCl₆ octahedron, angles 79 to 101°]", "Cl1": "2 Mn at 2.42 Å (155° apart) and 1 Cs at 3.43 Å", "Cl2": "2 Np at 2.79 Å (128° apart)", "Cl3": "1 Mn at 2.59 Å, 1 Np at 2.75 Å and 2 Cs at 3.83 and 4.24 Å"}, "lowest_mixture_of_other_formulas": [{"formula": "CsMnCl3", "space_group": "R-3m", "share_of_atoms": 0.556, "formation_energy_eV_per_atom": -1.964, "structure_is_from": "the Materials Project"}, {"formula": "NpCl3", "space_group": "P6_3/m", "share_of_atoms": 0.444, "formation_energy_eV_per_atom": -2.461, "structure_is_from": "the Materials Project"}], "energy_above_that_mixture_meV_per_atom": 92}, "notes_on_the_results": {"notes": ["Through its 6 Cl, Mn shares corners with 2 Mn (Mn–Cl–Mn 155°) and 4 Np. Through its 6 Cl, Np shares corners with 4 Mn and 2 Np (Np–Cl–Np 128°). That count leaves out Cs.", "Occupations of the d and f shells' natural orbitals, out of 1 for each spin, with U = 1.7 eV on Mn and 1 eV on Np: Mn, majority 1.00 × 3, 0.99 × 2 and minority 0.11, 0.08, 0.03 × 2, 0.02; Np, majority 1.00 × 3, 0.99, 0.05, 0.03, 0.01 and minority 0.04, 0.03 × 2, 0.01 × 3, 0.00. These 5f orbitals are found without spin–orbit coupling, which would mix them, so the real states are combinations of them.", "The electrons with a U may settle in several states, and this is the lowest that a search found in this cell.", "Its band edges weren't searched for again with spin–orbit coupling, so its gap with that may be too wide."]}, "run_times": {"relaxation_and_ground_state": ["The learned potential PET-OMat, first guess at the structure, which DFT may not use (18 atoms): 12 s on 4 vCPUs (AMD EPYC).", "r²SCAN+U single point, 7 runs (spin-polarised): from 16 s (18 atoms, 16 k-points, light settings) to 46 s (18 atoms, 16 k-points) on 4 vCPUs (AMD EPYC), summing to 3.5 min.", "r²SCAN+U single point, 6 runs (spin-polarised, light settings): from 18 s to 51 s (both of those: 36 atoms, 8 k-points) on 16 vCPUs, summing to 2.9 min.", "r²SCAN+U search for the lowest filling of the orbitals, 2 runs (spin-polarised, light settings): 33 s (18 atoms, 2×2×2 k-mesh) and 52 s (36 atoms, 4 k-points) on 4 vCPUs (AMD EPYC).", "r²SCAN+U relaxation, 4 runs (spin-polarised): from 59 s (18 atoms, 16 k-points, 3 steps) to 6.8 min (36 atoms, 36 k-points, 4 steps) on 16 vCPUs, summing to 11 min.", "r²SCAN+U single point with band energies, 3 runs (36 atoms, spin-polarised): from 97 s (8 k-points, bands at 12 k-points) to 6.4 min (36 k-points, bands at 52 k-points) on 16 vCPUs (AMD EPYC), summing to 14 min.", "r²SCAN+U+SOC single point with band energies (36 atoms, 8 k-points, bands at 12 k-points): 15 min on 32 vCPUs (Intel Xeon).", "Together these used 16 vCPU-hours."]}}